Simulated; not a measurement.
{"formula": "CrNi2", "space_group": "Immm", "property": "magnetic ground state among collinear orders", "method": {"name": "r²SCAN", "program": "dft", "known_error": "On metals of V to Ni other than oxides and halides in our tests, it told rightly whether a magnet has a net moment or is an antiferromagnet in 82 of 96, made strong magnets' net moments 14% too large on average, and gave moments to 13 of 22 that have no magnetic order. Its competing phases and elements may have used any of our builds. Put on one zero, their energies agreed within 0.13 meV per atom in nine of ten, but about one magnetic run in fifty ended in another state."}, "notes": ["The moments are spins alone, and a site's is that within a sphere whose radius is about 0.4 of its atom's shortest bond.", "r²SCAN puts the magnetic metals Cr, Fe and Co too low in energy beside many of their compounds, so one that has been made can seem unstable, most of all where that element is among its competing phases.", "Plain r²SCAN's moments in the antiferromagnetic metals that we tested were about right where the measured ones are large, but 1 to 2 μB too high where those are about 2 μB or less. Plain r²SCAN also gives moments, small or large, to many metals that have no magnetic order."], "caution": "Some of these results are doubtful; see the notes after them.", "values": {"magnetic_order": "antiferromagnetic", "kind_of_order_is_decided_in_this_method": true, "net_moment_μB_per_formula_unit": 0.0, "site_moments_μB": {"Cr": [2.39, -2.39], "Ni": [0.03, -0.03]}, "list_of_orders": [{"order": "the ground state's order (spins opposed in all of the Cr–Cr pairs at 2.49 Å, none at 3.58 Å, half at 4.33 Å, all at 4.36 Å and half at 7.48 Å)", "energy_meV_per_magnetic_atom": -341}, {"order": "spins opposed in all of the Cr–Cr pairs at 2.49 Å, none at 3.58 Å, half at 4.33 Å, all at 4.36 Å and 2/3 at 7.48 Å", "energy_meV_per_magnetic_atom": -339}, {"order": "spins opposed in all of the Cr–Cr pairs at 2.49 Å, all at 3.58 Å, half at 4.33 Å, none at 4.36 Å and half at 7.48 Å", "energy_meV_per_magnetic_atom": -308}, {"order": "spins opposed in half of the Cr–Cr pairs at 2.49 Å, none at 3.58 Å, 3/4 at 4.33 Å, half at 4.36 Å and 1/3 at 7.48 Å", "energy_meV_per_magnetic_atom": -236}, {"order": "parallel spins (1.0 μB on Cr)", "energy_meV_per_magnetic_atom": 0}]}, "structure": {"cell": {"a": 2.492, "b": 3.576, "c": 7.476}, "sites": [["Cr", "2a", 0, 0, 0], ["Ni", "4i", 0, 0, 0.3308]], "relaxed_in": "r²SCAN", "starting_structure": "a calculated one from the Alexandria database"}, "ground_state": {"method": "r²SCAN", "program": "dft", "energy_above_hull_meV_per_atom": 12}, "notes_on_the_results": {"notes": ["By their coarse meshes of k-points, the list's energies can be several meV off.", "Learned potentials relaxed some other structures of this formula and put them higher, and DFT didn't calculate them, so one may still be lower.", "Spins are opposed in all of the Cr–Cr pairs at 2.49 Å and in none at 3.58 Å. The spins form (100) layers 1.2 Å apart, two up and two down.", "This is the lowest state found from 24 collinear starts. The list's distances and energies, per Cr, are from rougher runs with fewer k-points, on one structure close to the final one. With the two compared states relaxed and with the full k-points, this state lies 291 meV per Cr below parallel spins. The list leaves out further states, from −100 up.", "In its magnetic order, a distortion shifts atoms by up to 0.01 Å, which is averaged out in the structure that is given."]}}